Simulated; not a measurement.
{"formula": "C12H18Br2", "space_group": "P2_1/c", "property": "Bader charges", "method": {"name": "r²SCAN+rVV10, with Bader's analysis of the density", "program": "our DFT code", "known_error": "In our tests on over 100 crystals, our DFT code's and VASP's mean charges of an element differed by 0.01 e in the median, and by about 0.3 e at most, in perchlorates, where our DFT code's match a calculation with all the electrons."}, "notes": ["Sites are numbered by element in the order of the structure's list, and are given only where an element's atoms differ by 0.05 e or more.", "A Bader charge is not an oxidation state: in a salt it's usually smaller, and in an alloy it also counts how the atoms share the space.", "Our own script averages the atoms' charges, and gives any maximum of the density on a bond between two like atoms of a non-metal or metalloid to those atoms.", "The remaining notes are on the crystal's structure and ground state.", "In a crystal of molecules, the gap in r²SCAN+rVV10 was typically 35 to 45% narrower than by G₀W₀ in our tests."], "values": {"mean_charges_e": {"C": -0.01, "H": 0.02, "Br": -0.15}, "charges_of_unlike_sites_e": {"C1": 0.02, "C2": 0.02, "C3": -0.01, "C4": 0.04, "C5": -0.12, "C6": -0.01, "H1": 0.02, "H2": 0.01, "H3": 0.01, "H4": 0.02, "H5": 0.08, "H6": 0.02, "H7": 0.02, "H8": 0.02, "H9": 0.02}, "mean_basin_volumes_Å3": {"C": 8.4, "H": 6.6, "Br": 34.1}}, "structure": {"cell": {"a": 6.194, "b": 13.295, "c": 7.626, "beta": 113.37}, "sites": [["C", "4e", 0.0576, 0.1113, 0.0326], ["C", "4e", 0.1132, 0.5626, 0.3942], ["C", "4e", 0.1217, 0.601, 0.2103], ["C", "4e", 0.1706, 0.0486, 0.9257], ["C", "4e", 0.201, 0.6332, 0.5613], ["C", "4e", 0.2147, 0.1962, 0.1435], ["H", "4e", -0.0318, 0.5743, 0.0877], ["H", "4e", 0.1241, 0.6829, 0.2048], ["H", "4e", 0.1206, 0.252, 0.1912], ["H", "4e", 0.1273, 0.0829, 0.7852], ["H", "4e", 0.2656, 0.7065, 0.5425], ["H", "4e", 0.2788, 0.573, 0.1945], ["H", "4e", 0.2898, 0.2352, 0.0547], ["H", "4e", 0.3616, 0.0561, 1.0013], ["H", "4e", 0.3605, 0.1671, 0.2693], ["Br", "4e", 0.3832, 0.5868, 0.8187]], "relaxed_in": "r²SCAN+rVV10", "starting_structure": "a measured one from the Crystallography Open Database"}, "ground_state": {"method": "r²SCAN+rVV10", "program": "our DFT code", "energy_above_hull_meV_per_atom": 120, "magnetic_order": "none"}, "notes_on_the_results": {"notes": ["The remaining notes are on the crystal's structure and ground state.", "Its volume ends 7% smaller than in the measured structure from which it began. The calculation leaves out thermal and zero-point expansion."]}, "run_times": {"this_property": ["Our DFT code, r²SCAN+rVV10 single point with Bader charges (64 atoms, 90 k-points): 24 s on 16 vCPUs (AMD EPYC)."]}}